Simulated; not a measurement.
{"formula": "KSrPd4", "space_group": "F-43m", "property": "electric field gradients and quadrupole couplings", "method": {"name": "r²SCAN", "program": "our DFT code", "known_error": "In our tests on 74 crystals, 83 quadrupole couplings of various elements lay typically 10% from the measured ones, and within 25% four times in five, though small ones can be far off."}, "notes": ["The gradients are for atoms at rest. Vzz is the tensor's principal value of largest size. A coupling is the size of eQVzz/h, for the isotope's tabulated quadrupole moment Q (Stone, IAEA, INDC(NDS)-0833, 2021).", "The gradient at Pd is what is left of large parts that cancel. In our repeats of gradients over 0.3 × 10²¹ V/m² that passed our other checks, our DFT code's and VASP's sizes differed by over a quarter at 3 of 36 sites of Pd and 12 of 55 of Pt."], "structure": {"cell": {"a": 7.825}, "sites": [["K", "4a", 0, 0, 0], ["Sr", "4c", 0.25, 0.25, 0.25], ["Pd", "16e", 0.6249, 0.6249, 0.6249]], "relaxed_in": "r²SCAN", "starting_structure": "a calculated one from the Open Quantum Materials Database"}, "values": {"sites": {"K": {"Vzz_1e21_V_per_m2": 0.0}, "Sr": {"Vzz_1e21_V_per_m2": 0.0}, "Pd": {"Vzz_1e21_V_per_m2": -9.11, "asymmetry": 0.0, "Vzz_axis": "along ⟨111⟩", "isotope": "105Pd", "quadrupole_coupling_size_MHz": 145, "highest_NQR_line_MHz": 43.6}}}, "ground_state": {"method": "r²SCAN", "program": "our DFT code", "energy_above_hull_meV_per_atom": 0, "magnetic_order": "none"}, "notes_on_the_results": {"notes": ["Among the atoms of Pd, Vzz lies along 4 different directions.", "By Löwdin's projections, Pd's d orbitals hold 9.43 electrons, and dxy + dx²−y² − (dxz + dyz)/2 − dz² is +0.13, with z along the axis of Vzz. These counts move charge from anions to cations, so they compare only between sites with like neighbours, and to about 0.03 electron. A positive imbalance makes Vzz more positive, but uneven p orbitals, which aren't counted, often outweigh it."]}, "run_times": {"this_property": ["Our DFT code, r²SCAN single point with electric field gradients, 2 runs (6 atoms): 19 s (12×12×12 k-mesh) and 29 s (15×15×15 k-mesh) on 4 vCPUs (Intel Xeon).", "Our DFT code, r²SCAN single point (6 atoms, 9×9×9 k-mesh): 14 s on 4 vCPUs (Intel Xeon).", "Together these used 4.1 vCPU-minutes."]}}